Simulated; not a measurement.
{"formula": "AcC2", "space_group": "I4/mmm", "property": "electric field gradients and quadrupole couplings", "method": {"name": "r²SCAN", "program": "dft", "known_error": "In our tests on 74 crystals, 83 quadrupole couplings of various elements lay typically 10% from the measured ones, and within 25% four times in five, though small ones can be far off."}, "notes": ["The gradients are for atoms at rest. Vzz is the tensor's principal value of largest size.", "We haven't compared a gradient at Ac with measurement, so the known error doesn't cover it.", "The values leave out spin–orbit coupling."], "caution": "Some of these results are doubtful; see the notes after them.", "values": {"sites": {"Ac": {"Vzz_1e21_V_per_m2": -31.8, "asymmetry": 0.0, "Vzz_axis": "along c (towards a neighbouring C)"}, "C": {"Vzz_1e21_V_per_m2": -6.15, "asymmetry": 0.0}}}, "structure": {"cell": {"a": 4.098, "c": 6.8}, "sites": [["Ac", "2a", 0, 0, 0], ["C", "4e", 0, 0, 0.4052]], "relaxed_in": "r²SCAN", "starting_structure": "a calculated one, made by putting other elements into a structure from the Materials Project or the Crystallography Open Database and relaxing it with the learned potential PET-OMat"}, "ground_state": {"method": "r²SCAN", "program": "dft", "energy_above_hull_meV_per_atom": 7, "magnetic_order": "none"}, "notes_on_the_results": {"notes": ["At C, a coarser mesh of k-points may change the gradient by up to a quarter, or by 0.04 × 10²¹ V/m² where it is small.", "The remaining notes are on the crystal's structure and ground state.", "The crystal lies 7 meV per atom above another structure of this formula, one from our own calculations in space group Immm."]}, "run_times": {"this_property": ["r²SCAN single point with electric field gradients (3 atoms, 18,000 k-points): 5 s on 16 vCPUs (AMD EPYC).", "r²SCAN single point with electric field gradients (3 atoms, 6,912 k-points): 7 s on 4 vCPUs (AMD EPYC).", "Together these used 1.8 vCPU-minutes."]}}